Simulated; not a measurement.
{"material": "amorphous Ga₀.₆In₀.₄O₁.₅ on GaN", "family": "amorphous insulators on GaN and silicon carbide", "design": {"channel": "GaN", "host": "Ga", "guest": "In", "share": 0.4, "nitrogen": 0}, "what": "one cell of amorphous Ga₀.₆In₀.₄O₁.₅", "formula": "Ga29In19O72", "method": "Quenched from the melt with the learned potential PET-MAD, which also gave the vibrations, and relaxed with its cell in r²SCAN (our DFT code). The gap with vibrations is from one snapshot, so its difference from the gap at rest is noisy. A gap is at Γ. It passes over one filled level for every 20 anions, and up to as many empty ones that are spread over fewer than ten atoms. The optical permittivity is from r²SCAN in VASP.", "check_against_measurements": {"summary": "Barriers for holes were compared with 18 photoemission values from three groups, mostly of simple oxides on GaN. A change of insulator within one group's values was 0.63 eV off, against 1.03 eV for predicting no change, but among the metal oxides alone it was hardly better than predicting no change. Barriers for electrons failed the same check (1.6 eV off, no better than no change), and oxynitrides, the interface's own dipole and the other properties are unchecked.", "properties": {"barrier for holes": {"bar": "missed, with an error in a change of 0.63 eV, where 0.5 was allowed and predicting no change gives 1.03", "least_change_taken_as_resolved": "0.65 eV"}}, "failed": {"barrier for electrons": "an error in a change of 1.63 eV, against a bar of 0.50 and 1.60 for predicting no change"}}, "known_limit": "Against 12 measured cases on GaN and SiC, ten of this method's conduction edges were within about 0.8 eV, as often high as low. MgO's was about 3 eV too low, and that of an oxide of Al and Ti 1.5 eV too high. So a change in the barrier for electrons between insulators was no better than predicting none.", "caveats": ["By our own rule, a cell is partly crystallised if its cations' strongest Bragg peak is over half a perfect crystal's. Glassy ones have 0.15 to 0.4 of it, and some lie between.", "The hybrid's gaps of these glasses can miss those of real films by about 2 eV either way. Silica's is 9.9 eV against a measured 8.9 (Afanas'ev and Stesmans, 2000), and MgO's barriers on GaN are 2.3 eV for holes and 0.1 for electrons, against a measured 1.2 and 2.8 (Supardan and colleagues, 2019)."], "quench_ps": 14.7, "partly_crystallised": false, "density_g_cm3": 6.011, "optical_permittivity_zz": 4.02, "gap_ev": {"r2scan": 1.914, "hse06": 2.96, "dielectric_dependent_pbe0": 3.675, "dielectric_dependent_pbe0_with_vibrations": 3.559}, "cations": {"Ga": {"anions_around": 4.586, "median_bond_angstrom": 1.885}, "In": {"anions_around": 5.526, "median_bond_angstrom": 2.167}}, "largest_force_left_ev_angstrom": 0.052, "structure_from_learned_potential": {"lattice_angstrom": [[11.442, 0.0, 0.0], [0.0, 11.442, 0.0], [0.0, 0.0, 11.442]], "sites_fractional": [["O", 0.2513, 0.7577, 0.7946], ["Ga", 0.5081, 0.0147, 0.8194], ["In", 0.3018, 0.2924, 0.1664], ["Ga", 0.1254, 0.6458, 0.8131], ["In", 0.2597, 0.9743, 0.4672], ["O", 0.4972, 0.6797, 0.6925], ["O", 0.8181, 0.5736, 0.1564], ["O", 0.8414, 0.8272, 0.016], ["O", 0.0357, 0.2226, 0.3177], ["Ga", 0.2015, 0.6494, 0.0853], ["O", 0.361, 0.3226, 0.6873], ["Ga", 0.7207, 0.5231, 0.5017], ["O", 0.6295, 0.2099, 0.1637], ["O", 0.2996, 0.1807, 0.4995], ["In", 0.9863, 0.9113, 0.9291], ["Ga", 0.3088, 0.8004, 0.2243], ["O", 0.8228, 0.1835, 0.3715], ["Ga", 0.0794, 0.0621, 0.661], ["O", 0.8909, 0.316, 0.172], ["In", 0.5532, 0.825, 0.102], ["O", 0.5917, 0.1141, 0.9244], ["O", 0.4979, 0.9966, 0.1344], ["O", 0.8406, 0.3185, 0.7045], ["O", 0.3548, 0.1425, 0.8237], ["O", 0.1472, 0.8064, 0.2395], ["O", 0.7864, 0.252, 0.9492], ["In", 0.6444, 0.7422, 0.7913], ["O", 0.4282, 0.4326, 0.138], ["In", 0.4691, 0.4904, 0.6824], ["O", 0.1739, 0.1343, 0.1323], ["O", 0.4624, 0.8165, 0.2674], ["O", 0.5659, 0.2079, 0.5191], ["Ga", 0.889, 0.3346, 0.3345], ["O", 0.055, 0.4852, 0.7924], ["O", 0.4385, 0.982, 0.4483], ["O", 0.75, 0.6039, 0.8524], ["O", 0.9923, 0.9432, 0.7235], ["O", 0.9031, 0.4639, 0.9555], ["Ga", 0.4391, 0.5486, 0.2649], ["In", 0.4397, 0.2955, 0.4288], ["O", 0.3013, 0.628, 0.2128], ["O", 0.4788, 0.4379, 0.8607], ["In", 0.7852, 0.8234, 0.4195], ["Ga", 0.8546, 0.8962, 0.1657], ["Ga", 0.586, 0.0361, 0.5225], ["In", 0.9222, 0.22, 0.8319], ["Ga", 0.727, 0.1043, 0.2628], ["Ga", 0.961, 0.7945, 0.662], ["In", 0.7308, 0.2607, 0.5675], ["O", 0.0666, 0.6753, 0.6605], ["O", 0.0303, 0.2412, 0.9819], ["O", 0.2091, 0.5753, 0.942], ["O", 0.6568, 0.4255, 0.0746], ["Ga", 0.7769, 0.9686, 0.7245], ["O", 0.4248, 0.6125, 0.4163], ["O", 0.4292, 0.9165, 0.913], ["Ga", 0.8048, 0.3754, 0.0494], ["Ga", 0.9612, 0.5893, 0.2381], ["O", 0.0911, 0.1913, 0.7609], ["O", 0.6426, 0.9223, 0.8035], ["O", 0.4136, 0.1966, 0.2728], ["O", 0.2318, 0.3343, 0.8949], ["Ga", 0.1383, 0.9804, 0.206], ["Ga", 0.283, 0.8655, 0.9132], ["O", 0.8531, 0.9693, 0.3233], ["Ga", 0.5702, 0.3552, 0.1918], ["Ga", 0.0435, 0.2426, 0.1486], ["O", 0.0895, 0.9755, 0.374], ["O", 0.398, 0.2312, 0.0225], ["O", 0.0465, 0.6019, 0.1034], ["O", 0.2871, 0.4075, 0.3984], ["In", 0.5354, 0.5396, 0.0018], ["O", 0.848, 0.5696, 0.5959], ["In", 0.1923, 0.149, 0.9315], ["O", 0.0023, 0.9632, 0.1171], ["Ga", 0.3907, 0.301, 0.8684], ["Ga", 0.7446, 0.1002, 0.9753], ["O", 0.8058, 0.8097, 0.7013], ["In", 0.1801, 0.37, 0.7186], ["In", 0.1517, 0.2759, 0.4479], ["O", 0.7398, 0.072, 0.6057], ["O", 0.3189, 0.7993, 0.5295], ["Ga", 0.7025, 0.6494, 0.2372], ["O", 0.9251, 0.7391, 0.291], ["Ga", 0.3383, 0.7209, 0.667], ["Ga", 0.4556, 0.0281, 0.2902], ["O", 0.5424, 0.4218, 0.3341], ["Ga", 0.351, 0.1402, 0.6568], ["O", 0.768, 0.036, 0.1191], ["Ga", 0.9566, 0.0802, 0.3965], ["O", 0.778, 0.3862, 0.4405], ["O", 0.557, 0.6225, 0.1762], ["O", 0.6237, 0.4477, 0.605], ["O", 0.1447, 0.374, 0.1462], ["Ga", 0.2754, 0.5646, 0.4589], ["O", 0.6124, 0.0432, 0.3496], ["O", 0.7021, 0.648, 0.4002], ["In", 0.0907, 0.436, 0.9793], ["O", 0.1601, 0.9718, 0.9145], ["O", 0.2935, 0.9696, 0.2716], ["O", 0.8505, 0.0445, 0.8613], ["O", 0.0945, 0.3975, 0.5641], ["In", 0.8594, 0.4902, 0.7624], ["O", 0.9738, 0.4773, 0.3513], ["O", 0.9529, 0.8159, 0.5008], ["Ga", 0.058, 0.7915, 0.3745], ["O", 0.7098, 0.8111, 0.2145], ["O", 0.2997, 0.5608, 0.6266], ["Ga", 0.5174, 0.1358, 0.065], ["O", 0.4864, 0.0494, 0.6638], ["O", 0.1368, 0.6445, 0.4233], ["O", 0.0209, 0.1403, 0.5329], ["In", 0.8753, 0.6513, 0.9887], ["O", 0.2318, 0.0184, 0.6423], ["In", 0.0132, 0.555, 0.5236], ["In", 0.4869, 0.7875, 0.4484], ["O", 0.6352, 0.8668, 0.5141], ["O", 0.5639, 0.7127, 0.9602], ["O", 0.2789, 0.7921, 0.0578], ["O", 0.0074, 0.7322, 0.8825]]}, "structure_after_r2scan": {"lattice_angstrom": [[11.618, 0.012, -0.45], [0.012, 11.344, 0.217], [-0.45, 0.217, 11.246]], "sites_fractional": [["O", 0.2529, 0.7562, 0.8027], ["Ga", 0.5112, 0.0194, 0.8236], ["In", 0.3112, 0.2912, 0.1482], ["Ga", 0.1234, 0.6528, 0.8216], ["In", 0.261, 0.9782, 0.4645], ["O", 0.4807, 0.6947, 0.6803], ["O", 0.8116, 0.5783, 0.1596], ["O", 0.8484, 0.8241, 0.0146], ["O", 0.0618, 0.1863, 0.302], ["Ga", 0.1824, 0.6521, 0.1131], ["O", 0.3706, 0.3242, 0.6805], ["Ga", 0.7221, 0.5302, 0.4969], ["O", 0.6372, 0.2118, 0.1826], ["O", 0.2937, 0.1778, 0.4954], ["In", 0.9871, 0.9072, 0.9273], ["Ga", 0.3167, 0.8012, 0.231], ["O", 0.8354, 0.1921, 0.3729], ["Ga", 0.0827, 0.05, 0.6593], ["O", 0.8975, 0.3195, 0.1674], ["In", 0.533, 0.8249, 0.0961], ["O", 0.5949, 0.1189, 0.9267], ["O", 0.492, 0.9994, 0.1359], ["O", 0.8344, 0.3124, 0.6892], ["O", 0.3565, 0.1432, 0.8296], ["O", 0.1581, 0.8004, 0.1729], ["O", 0.7859, 0.2551, 0.9362], ["In", 0.6312, 0.7497, 0.7899], ["O", 0.4254, 0.445, 0.1376], ["In", 0.4683, 0.5015, 0.6613], ["O", 0.1935, 0.138, 0.1075], ["O", 0.4672, 0.8202, 0.2926], ["O", 0.5765, 0.2065, 0.5069], ["Ga", 0.8693, 0.3496, 0.3223], ["O", 0.0754, 0.4953, 0.7926], ["O", 0.4386, 0.9885, 0.4521], ["O", 0.7247, 0.6002, 0.8527], ["O", 0.9957, 0.9337, 0.7254], ["O", 0.8931, 0.465, 0.9401], ["Ga", 0.4458, 0.5496, 0.2768], ["In", 0.4306, 0.2879, 0.4288], ["O", 0.2924, 0.6244, 0.255], ["O", 0.475, 0.4519, 0.8492], ["In", 0.7444, 0.8534, 0.4115], ["Ga", 0.8615, 0.8929, 0.1637], ["Ga", 0.5813, 0.0365, 0.5339], ["In", 0.9251, 0.2217, 0.8261], ["Ga", 0.7364, 0.0971, 0.2674], ["Ga", 0.9441, 0.7873, 0.6643], ["In", 0.7501, 0.2413, 0.537], ["O", 0.0695, 0.6898, 0.6561], ["O", 0.0328, 0.2557, 0.9766], ["O", 0.2059, 0.5894, 0.9703], ["O", 0.6542, 0.4232, 0.0767], ["Ga", 0.7754, 0.9638, 0.7304], ["O", 0.4306, 0.5958, 0.4429], ["O", 0.4392, 0.912, 0.9102], ["Ga", 0.7995, 0.3762, 0.0401], ["Ga", 0.9581, 0.5945, 0.2427], ["O", 0.0836, 0.1663, 0.7695], ["O", 0.6442, 0.9296, 0.8079], ["O", 0.4175, 0.1904, 0.2721], ["O", 0.2442, 0.3366, 0.8942], ["Ga", 0.1578, 0.9723, 0.1418], ["Ga", 0.3002, 0.8513, 0.9289], ["O", 0.8605, 0.9758, 0.3193], ["Ga", 0.5673, 0.3565, 0.1955], ["Ga", 0.0519, 0.2386, 0.1434], ["O", 0.0903, 0.9421, 0.4035], ["O", 0.4321, 0.2517, 0.0254], ["O", 0.0361, 0.5838, 0.1101], ["O", 0.2786, 0.4082, 0.4035], ["In", 0.5272, 0.5447, 0.0014], ["O", 0.8512, 0.5637, 0.6009], ["In", 0.198, 0.1483, 0.9201], ["O", 0.999, 0.9834, 0.1075], ["Ga", 0.401, 0.3055, 0.8658], ["Ga", 0.7509, 0.1001, 0.9674], ["O", 0.8046, 0.8047, 0.7265], ["In", 0.2062, 0.4059, 0.716], ["In", 0.1454, 0.2814, 0.4414], ["O", 0.7437, 0.062, 0.6004], ["O", 0.3055, 0.7965, 0.5185], ["Ga", 0.7017, 0.657, 0.2335], ["O", 0.939, 0.7547, 0.2672], ["Ga", 0.3155, 0.7216, 0.6652], ["Ga", 0.4581, 0.017, 0.2922], ["O", 0.5348, 0.4161, 0.3405], ["Ga", 0.3447, 0.1427, 0.6596], ["O", 0.7653, 0.0358, 0.1168], ["Ga", 0.9776, 0.0708, 0.386], ["O", 0.7592, 0.3957, 0.4215], ["O", 0.5506, 0.6278, 0.1819], ["O", 0.6362, 0.4781, 0.6212], ["O", 0.1532, 0.3694, 0.1509], ["Ga", 0.2658, 0.5725, 0.4302], ["O", 0.6319, 0.0184, 0.3577], ["O", 0.6966, 0.66, 0.3982], ["In", 0.0899, 0.4406, 0.9781], ["O", 0.1773, 0.9528, 0.9603], ["O", 0.2838, 0.9637, 0.2658], ["O", 0.854, 0.0455, 0.8604], ["O", 0.0927, 0.3861, 0.5705], ["In", 0.7933, 0.4755, 0.7536], ["O", 0.9685, 0.4743, 0.3596], ["O", 0.9102, 0.8025, 0.4996], ["Ga", 0.0325, 0.7927, 0.3994], ["O", 0.708, 0.8196, 0.2116], ["O", 0.2873, 0.5605, 0.6256], ["Ga", 0.5359, 0.1371, 0.071], ["O", 0.4852, 0.0633, 0.6668], ["O", 0.117, 0.6466, 0.4197], ["O", 0.0281, 0.1376, 0.5267], ["In", 0.8674, 0.6482, 0.9792], ["O", 0.2354, 0.0136, 0.6473], ["In", 0.0138, 0.5486, 0.5429], ["In", 0.4819, 0.7758, 0.4786], ["O", 0.6267, 0.8627, 0.545], ["O", 0.5724, 0.7145, 0.9616], ["O", 0.3512, 0.7737, 0.072], ["O", 0.0028, 0.7292, 0.8821]]}, "run_times": ["r²SCAN and HSE06 on the channel's crystal in our DFT code (4 atoms): 11 s on 16 vCPUs (Intel Xeon).", "melt, quench and vibrations of the glass with PET-MAD, 6 runs (120 atoms): 1,058 to 2,500 s each on 4 vCPUs (AMD EPYC, Intel Xeon).", "r²SCAN relaxation of the glass in our DFT code, 6 runs (120 atoms): 243 to 666 s each on 16 vCPUs (Intel Xeon).", "levels of the glass in our DFT code, once with HSE06 and twice with dielectric-dependent PBE0, 6 runs (120 atoms): 557 to 1,065 s each on 16 vCPUs (Intel Xeon).", "melt and quench of the insulator on the channel with PET-MAD, 10 runs (302 atoms): 634 to 1,747 s each on 16 vCPUs (AMD EPYC, Intel Xeon).", "r²SCAN relaxation of the stack in our DFT code, 10 runs (392 atoms): 333 to 2,398 s each on 16 vCPUs (Intel Xeon)."]}